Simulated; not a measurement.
{"formula": "MnSeO4", "space_group": "Pmn2_1", "property": "Bader charges", "method": {"name": "r²SCAN+U (U = 1.7 eV on Mn), with Bader's analysis of the density", "program": "our DFT code", "known_error": "In our tests on over 100 crystals, our DFT code's and VASP's mean charges of an element differed by 0.01 e in the median, and by about 0.3 e at most, in perchlorates, where our DFT code's match a calculation with all the electrons."}, "notes": ["Sites are numbered by element in the order of the structure's list, and are given only where an element's atoms differ by 0.05 e or more.", "A Bader charge is not an oxidation state: in a salt it's usually smaller, and in an alloy it also counts how the atoms share the space.", "Our own script averages the atoms' charges, and gives any maximum of the density on a bond between two like atoms of a non-metal or metalloid to those atoms.", "The remaining notes are on the crystal's structure and ground state.", "In our tests on oxides of divalent Mn or Ni, the gap in r²SCAN with a U was mostly too narrow, by up to 1.8 eV.", "r²SCAN+U can choose the wrong magnetic order, or give one to a crystal that really has none."], "structure": {"cell": {"a": 6.27, "b": 4.963, "c": 4.887}, "sites": [["Mn", "2a", 0, 0.0766, 0], ["Se", "2a", 0, 0.6547, 0.4438], ["O", "2a", 0, 0.3407, 0.3493], ["O", "2a", 0, 0.6895, 0.7762], ["O", "4b", 0.2053, 0.8194, 0.3053]], "relaxed_in": "r²SCAN+U (U = 1.7 eV on Mn)", "starting_structure": "a calculated one from the Alexandria database"}, "values": {"mean_charges_e": {"Mn": 1.63, "Se": 2.98, "O": -1.15}, "charges_of_unlike_sites_e": {"O1": -1.13, "O2": -1.13, "O3": -1.18}, "mean_basin_volumes_Å3": {"Mn": 10.6, "Se": 8.1, "O": 14.3}}, "ground_state": {"method": "r²SCAN+U", "program": "our DFT code", "energy_above_hull_meV_per_atom": 82, "magnetic_order": "antiferromagnetic"}, "notes_on_the_results": {"notes": ["The remaining notes are on the crystal's structure and ground state.", "Another structure of this formula, a measured one (COD 1537317) in space group Pnma, lies 22 meV per atom below the crystal."]}, "run_times": {"this_property": ["Our DFT code, r²SCAN+U single point with Bader charges (24 atoms, 120 k-points, spin-polarised): 33 s on 16 vCPUs (AMD EPYC)."]}}